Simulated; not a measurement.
{"formula": "GdPdZn", "space_group": "P-62m", "property": "surface energy and work function", "of": {"face": "(1 0 -1 0)", "terminations": ["Zn, with Pd at 0.55 Å beneath it as cut", "GdPdZn, with Zn at 1.56 Å beneath it as cut"]}, "method": {"name": "r²SCAN on a slab", "program": "dft", "known_error": "In our r²SCAN tests on four faces of Fe and Ni, work functions were 0.25 to 1.0 eV too low, and Fe's mean surface energy matched measurement; other magnets' are untested."}, "notes": ["The slab was started in the crystal's magnetic order, and no other was tried at the face.", "The surface stress is rough: in our test on one face of a metal, it went from 0.8 to 1.9 N/m with the mesh and the thickness.", "The moments are sizes, for each element's outermost atoms, however deep those lie. Each is within a sphere whose radius is about 0.4 of its atom's shortest bond, so a change in that bond at the face changes the value by that alone.", "The cut breaks 14.2 Gd–Zn (3.23 to 3.24 Å), 10.6 Gd–Pd (2.94 to 2.97 Å), 10.6 Pd–Zn (2.64 to 2.81 Å) and 7.1 Zn–Zn (3.12 Å) bonds per nm², for the two new faces together.", "The slab's two sides differ, so its energy and stress are their means, and any pair of numbers is in the order of the terminations.", "The slab is bare and stoichiometric. A learned potential (PET-OMat, with Tb for Gd) chose its cut and starting positions, from which r²SCAN relaxed it, with its middle held. A reconstruction may have been missed, and no other thickness was tried.", "The remaining notes are on the crystal's structure and ground state.", "A real form can lie above another if it is made at high pressure or temperature. DFT can also misrank two forms, as r²SCAN puts rutile above anatase, and hcp Co above bcc.", "A non-collinear magnetic order, of which none was calculated, may be lower.", "r²SCAN can choose the wrong magnetic order in a metal."], "caution": "The crystal's structure or ground state is in some doubt; see the notes after the results.", "structure": {"cell": {"a": 7.306, "c": 3.866}, "sites": [["Gd", "3f", 0.4068, 0, 0], ["Pd", "1a", 0, 0, 0], ["Pd", "2d", "1/3", "2/3", 0.5], ["Zn", "3g", 0.753, 0, 0.5]], "relaxed_in": "r²SCAN", "starting_structure": "a calculated one from the Materials Project", "slab": {"atoms": 36, "thickness_A": 12.6, "surface_cell": {"a": 7.73, "b": 8.27, "gamma": 62.1}}}, "values": {"mean_surface_energy_J_per_m2": 1.26, "work_function_eV": [3.9, 3.26], "mean_tensile_surface_stress_averaged_over_directions_N_per_m": 0.4, "outer_atoms_move_out_from_slab_middle_A": [{"Zn": -0.18}, {"Zn": -0.11, "Gd": -0.08, "Pd": -0.18}], "moment_within_spheres_of_topmost_atoms_μB": [{"Gd": 7.13}, {"Gd": 7.1}], "their_moment_within_spheres_in_the_crystal_μB": [{"Gd": 7.11}, {"Gd": 7.11}]}, "ground_state": {"method": "r²SCAN", "program": "dft", "energy_above_hull_meV_per_atom": 10, "magnetic_order": "antiferromagnetic"}, "notes_on_the_results": {"notes": ["Another cut of this face gives 1.25 J/m², as the mean of its two sides.", "The remaining notes are on the crystal's structure and ground state.", "The crystal lies 10 meV per atom above another structure of this formula, one built by analogy with a form of CePdZn, in space group Pnma."]}, "run_times": {"this_property": ["The learned potential PET-OMat, first guess at the structure, which DFT may not use (18 atoms): 7 s on 4 vCPUs (AMD EPYC).", "The learned potential PET-OMat, screening and relaxations of candidate slabs, 3 runs (at most 96 atoms): from 28 s (1 face) to 2.3 min (9 faces) on 16 vCPUs, summing to 4.1 min.", "r²SCAN relaxation in a fixed cell, 3 runs (spin-polarised, cell with vacuum): from 3.6 min (36 atoms, 25 k-points, 4 steps) to 6.7 min (54 atoms, 15 k-points, 5 steps) on 16 vCPUs (Intel Xeon), summing to 15 min.", "r²SCAN relaxation in a fixed cell (72 atoms, 15 k-points, spin-polarised, cell with vacuum, 5 steps): 11 min on 32 vCPUs (Intel Xeon).", "r²SCAN single point, 6 runs (spin-polarised): from 82 s (36 atoms, 49 k-points, cell with vacuum) to 13 min (54 atoms, 40 k-points, cell with vacuum) on 16 vCPUs, summing to 37 min.", "r²SCAN single point, 2 runs (spin-polarised): 9.7 min (36 atoms, 308 k-points) and 19 min (72 atoms, 28 k-points, cell with vacuum) on 32 vCPUs (Intel Xeon).", "Together these used 36 vCPU-hours.", "These runs were for 4 cuts of its faces together."]}}